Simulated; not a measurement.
{"formula": "PaSe4Br6", "space_group": "P-1", "property": "electric field gradients and quadrupole couplings", "method": {"name": "r²SCAN+rVV10", "program": "dft", "known_error": "In our tests on 74 crystals, none a known magnet or with a U, 83 quadrupole couplings lay typically 10% from the measured ones, but small ones can be far off, and in four salts with nearly degenerate d orbitals Fe's Mössbauer splittings were mostly 1.6 to 3 times too large."}, "notes": ["The gradients are for atoms at rest. Vzz is the tensor's principal value of largest size. A coupling is the size of eQVzz/h, for the isotope's tabulated quadrupole moment Q (Stone, IAEA, INDC(NDS)-0833, 2021). A site's number counts its element's sites in the structure's order.", "Spin–orbit coupling is left out, which can move the gradients at and beside Pa. In our tests it moved some heavy elements' by next to nothing, and Bi's in Bi₂Se₃ by over half.", "The gradients are those of the magnetic state, whose order, uneven filling of the orbitals or slight distortion can give a site a gradient or an asymmetry that the structure's symmetry forbids. Where it makes a site's atoms differ, the largest is given. An NQR line leaves out the hyperfine field of that order, which would split it.", "The remaining notes are on the crystal's structure and ground state.", "Few compounds of Pa have been made, so a missing competing phase is likelier than usual.", "r²SCAN+rVV10 can choose the wrong magnetic order, or give one to a crystal that really has none."], "caution": "Some of these results are doubtful; see the notes after them.", "structure": {"cell": {"a": 6.593, "b": 6.779, "c": 8.463, "alpha": 93.03, "beta": 98.42, "gamma": 97.93}, "sites": [["Pa", "1a", 0, 0, 0], ["Se", "2i", 0.3076, 0.5294, 0.3569], ["Se", "2i", 0.3741, 0.2779, 0.5298], ["Br", "2i", 0.082, 0.8284, 0.7182], ["Br", "2i", 0.1961, 0.3484, 0.9289], ["Br", "2i", 0.3601, 0.9178, 0.164]], "relaxed_in": "r²SCAN+rVV10", "starting_structure": "a guess, made by putting other elements into another crystal's structure, and relaxing or resizing it with learned potentials"}, "values": {"sites": {"Pa": {"Vzz_1e21_V_per_m2": null}, "Se1": {"Vzz_1e21_V_per_m2": -56.7, "asymmetry": 0.35}, "Se2": {"Vzz_1e21_V_per_m2": -53.1, "asymmetry": 0.37}, "Br1": {"Vzz_1e21_V_per_m2": -8.87, "asymmetry": 0.84, "Vzz_axis": "at 88° to its shortest bond (to Pa)", "isotope": "79Br", "quadrupole_coupling_size_MHz": 66.2, "highest_NQR_line_MHz": 36.8}, "Br2": {"Vzz_1e21_V_per_m2": 7.46, "asymmetry": 0.18, "Vzz_axis": "towards a neighbouring Pa", "isotope": "79Br", "quadrupole_coupling_size_MHz": 55.7, "highest_NQR_line_MHz": 28.0}, "Br3": {"Vzz_1e21_V_per_m2": 11.5, "asymmetry": 0.38, "Vzz_axis": "at 21° to its shortest bond (to Pa)", "isotope": "79Br", "quadrupole_coupling_size_MHz": 85.6, "highest_NQR_line_MHz": 43.8}}}, "ground_state": {"method": "r²SCAN+rVV10", "program": "dft", "energy_above_hull_meV_per_atom": 11, "magnetic_order": "ferromagnetic", "kind_of_order_is_decided_in_this_method": false}, "notes_on_the_results": {"notes": ["In 10²¹ V/m², Vzz comes out as −11.0 (asymmetry 0.93) at Pa. That isn't given as a value, since the f shell may be partly filled, and this calculation can't be relied on for which of its orbitals are filled.", "By Löwdin's projections, Br1's p orbital along the axis of Vzz holds 1.81 electrons, and the two across it 1.73 each on average; Br2's p orbital along the axis of Vzz holds 1.66 electrons, and the two across it 1.77 each on average; Br3's p orbital along the axis of Vzz holds 1.66 electrons, and the two across it 1.78 each on average. These counts move charge from anions to cations, so they compare only between sites with like neighbours, and to about 0.03 electron. In our tests an imbalance of under 0.2 electron followed the gradient poorly.", "Where the asymmetry is near 1, Vzz's sign and axis say little.", "The remaining notes are on the crystal's structure and ground state.", "The crystal's relaxation moved far from the starting structure.", "The magnetic order is undecided, since a rougher run with opposed spins, which are slight within the atomic spheres, ended near or below parallel spins and wasn't followed up.", "In r²SCAN+rVV10, a gap as narrow as this crystal's is often half the real one, or less."]}, "run_times": {"this_property": ["r²SCAN+rVV10 single point with electric field gradients (11 atoms, 120 k-points, spin-polarised): 74 s on 16 vCPUs (Intel Xeon).", "r²SCAN+rVV10 single point (11 atoms, 120 k-points, spin-polarised): 95 s on 16 vCPUs (Intel Xeon).", "Together these used 45 vCPU-minutes."]}}